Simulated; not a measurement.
{"formula": "LaBi5O9", "space_group": "Cm", "property": "refractive index and optical absorption", "method": {"name": "r²SCAN+rVV10 by independent particles, moved to HSE06's gap, without excitons, local fields, phonons or spin–orbit coupling", "program": "dft", "known_error": "In our tests on 54 crystals with direct gaps over 1.2 eV, it missed the refractive index measured below the gap by 3% on average, while Abbe numbers were about a quarter too high, and absorption near the edge was often only half the measured."}, "notes": ["Local fields would lower the index and the absorption most for light polarised perpendicular to its layers. In our tests on four layered semiconductors, that index less the one within the layers was 0.2 to 0.6 too high, so a large birefringence may be half the real one, and a small one many times too small or of the wrong sign. If p, d or f levels of Bi form a band edge, spin–orbit coupling mixes them, which can brighten a weak or forbidden transition, though not one that parity forbids, and can shrink the spread between polarisations. r²SCAN+rVV10 misplaces the f levels of La, so the transitions from or to them are unreliable.", "The onsets share the error of HSE06's gap. In our tests on 150 semiconductors to which it gave 1 to 4 eV, HSE06 missed the measured gap by 0.3 eV on average, and was up to about 1 eV too narrow in ionic ones.", "Coordinates of k are in the reciprocal axes of the conventional cell.", "The remaining notes are on the crystal's structure and ground state.", "The gap in r²SCAN+rVV10 is typically 20 to 30% too narrow, by our tests."], "caution": "Some of these results are doubtful; see the notes after them.", "values": {"refractive_index_at_long_wavelengths": 2.43, "electronic_permittivity": 5.9, "refractive_index_at_589_nm": 2.59, "refractive_index_at_589_nm_by_polarisation": {"along a": 2.54, "perpendicular to the ab plane": 2.62, "along b": 2.62}, "birefringence_at_long_wavelengths": 0.068, "birefringence_at_589_nm": 0.076, "abbe_number": null, "onset_of_direct_absorption_at_1_per_μm_eV": 2.41, "onset_above_band_gap_eV": 0.27, "onset_of_direct_absorption_at_10_per_μm_eV": 3.66, "direct_absorption_at_589_nm_per_μm": 0, "efficiency_of_an_ideal_solar_cell_0.5_μm_thick_by_direct_absorption_percent": 13.2}, "structure": {"cell": {"a": 18.381, "b": 3.945, "c": 6.868, "beta": 98.83}, "sites": [["La", "2a", 0, 0, 0], ["Bi", "2a", 0.1603, 0, 0.4191], ["Bi", "2a", 0.3268, 0, 0.0875], ["Bi", "2a", 0.494, 0, 0.5027], ["Bi", "2a", 0.6639, 0, 0.8799], ["Bi", "2a", 0.8231, 0, 0.6035], ["O", "2a", 0.0418, 0, 0.3732], ["O", "2a", 0.133, 0, 0.0575], ["O", "2a", 0.2248, 0, 0.7384], ["O", "2a", 0.3374, 0, 0.4284], ["O", "2a", 0.4417, 0, 0.1295], ["O", "2a", 0.5451, 0, 0.8274], ["O", "2a", 0.6304, 0, 0.541], ["O", "2a", 0.8439, 0, 0.9406], ["O", "2a", 0.9374, 0, 0.6509]], "relaxed_in": "r²SCAN+rVV10", "starting_structure": "a calculated one from the Alexandria database"}, "ground_state": {"method": "r²SCAN+rVV10", "program": "dft", "energy_above_hull_meV_per_atom": 76, "magnetic_order": "none"}, "notes_on_the_results": {"notes": ["Every transition is moved up by 0.61 eV, which makes the least direct gap 2.14 eV, as in HSE06. That is also its band gap.", "The transition across r²SCAN+rVV10's least direct gap, at the zone-boundary point k = (0.5, 0.5, −0.5), is weak: its Kane energy 2|p|²/m is 0.05 eV, as a mean over polarisations. The first transition at that point whose mean Kane energy is 1 eV or more lies 1.29 eV higher.", "Some polarisation reaches 1 per μm at 2.16 eV, and at 2.71 eV all of them do, a spread of 0.55 eV. The first polarisation lies at 8° from a and the last along a, 9° apart. In between, the strongest absorption falls back to 1.1 per μm, at 2.37 eV.", "Up to 9 eV, the mean ε₂, smoothed, has peaks of 6.6 at 5.2 eV and 8.1 at 6.1 eV.", "The mean index rises by 0.1232 from 656 to 486 nm, for an Abbe number of 12.9, which doesn't count, since the crystal absorbs at or near those wavelengths.", "Sunlight (AM1.5G) offers 11.6 mA/cm² above the band gap of 2.14 eV, of which a film 500 nm thick on a mirror, with no reflection at its front, absorbs 7.8. With only the radiative loss of a perfect absorber with that gap, a film's efficiency would be 13.2%.", "Spin–orbit coupling, which is left out, narrows the least direct gap by 0.07 eV, and may move the onsets by as much. The absorption at 589 nm could then be much stronger."]}, "run_times": {"this_property": ["HSE06 single point with band energies (15 atoms, 48 k-points, bands at 3 k-points): 41 s on 16 vCPUs (AMD EPYC).", "r²SCAN+rVV10 single point with independent-particle optics, 2 runs (15 atoms, 80 k-points): 56 s (1 k-point for the optics, 35 empty bands) and 16 min (63 empty bands) on 4 vCPUs (AMD EPYC).", "Together these used 77 vCPU-minutes."]}}